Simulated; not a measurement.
{"material": "amorphous SiO₂/largely crystalline HfO₂ with an oxide layer of 50% Ga and 50% Nb", "family": "dipole layers between amorphous silica and largely crystalline hafnia", "design": {"dopant": "Ga", "codopant": "Nb", "share": 50}, "added_cations_1e14_per_cm2": {"Ga": 3.63, "Nb": 3.63}, "method": "Learned potentials made this structure. NEP89 quenched the two films, and PET-MAD relaxed them, and then, with every mass set to 25 u, melted the middle of the stack at 5000 K, held it at 3200 K for 4.5 ps, cooled it to 1400 K in 9 ps and then to 100 K, and relaxed it. r²SCAN at 500 eV (PAW, Γ point, dipole correction) then relaxed it for up to 12 steps, towards 0.12 eV/Å. Atoms tagged 0 stayed where the potentials put them, and those tagged 2 moved as one body. The undoped stacks' and crystalline oxides' values were calculated beforehand in the DFT code, with the same PAW files. A threshold shift is the vacuum step of a blank, which is the same stack with a layer of HfO₂, less this stack's.", "check_against_measurements": "This method missed its check: for six elements, differences between mean shifts were 0.32 V off, where 0.25 was allowed and predicting no change gives 0.44. That supports a large change's direction, and not its size. The other quantities are unchecked. No measured shift was compared for Ga. No measured shift was compared for Nb.", "limits": "There is no silicon channel, gate metal or fixed charge, and the layer was put at the interface by hand. The potentials have no explicit long-range electrostatics. PET-MAD's energies favour large dipoles more than r²SCAN's do, so it probably exaggerates differences between layers. The slab's free faces can set its gap. The melt's height is fixed by an assumed volume for each oxide, which the added thickness mostly repeats.", "note": "This is one small glass. Its step scatters from glass to glass by 0.6 to 1.2 V, depending on the layer, so only the mean of many is a prediction. A state's shares are as the DFT code divides it among the atoms, and another division would give other shares.", "zero_of_the_shifts": "The blank only adds HfO₂ to HfO₂, which should shift nothing, yet its vacuum step lies 0.26 ± 0.05 V from that of the stack with no layer, for an unknown cause. So the zero of these shifts is unsure by about that much, and those from the blank were mostly more negative than the measured ones. This layer's mean shift is negative from the blank and positive from the stack with no layer, so the calculation doesn't show which way it moves a threshold.", "threshold_shift_of_all_cells_V": {"mean": -0.053, "standard_error": 0.07, "cells": 127, "mean_from_the_stack_with_no_layer": 0.209}, "r2SCAN": {"vacuum_step_hafnia_less_silica_eV": -1.95, "slab_gap_eV": 3.7, "highest_filled_state_shares": {"O": 0.95, "Si": 0.0, "Hf": 0.02, "Nb": 0.01, "Ga": 0.01}, "lowest_empty_state_shares": {"O": 0.38, "Si": 0.0, "Hf": 0.13, "Nb": 0.49, "Ga": 0.01}, "threshold_shift_V": 0.361, "largest_force_left_eV_per_angstrom": 0.058, "dopants": {"Ga": {"effective_coordination_number": 3.85, "oxygen_bond_angstrom": 1.843, "share_of_its_oxygens_on_Si": 0.19, "share_of_its_oxygens_on_Hf": 0.62}, "Nb": {"effective_coordination_number": 4.47, "oxygen_bond_angstrom": 1.903, "share_of_its_oxygens_on_Si": 0.21, "share_of_its_oxygens_on_Hf": 0.58}}, "Si_O_Si_bridges": 44, "oxygens_on_one_Si": 8, "O_O_bonds": 0}, "structure_from_the_learned_potentials": {"cell_angstrom": [10.5, 10.5, 29.0], "elements": "O Si O O Si O O O O O O O Si Si O O Si Si O O Si O O O O O O Si Si O Si Si O Si Si Si O Si O O O Si Si O O O O O Si Si O O Si Si O O O O O O Si O O O O Si O O O O Si O O O O Hf O O Hf O O O O O O O Hf O O O O O O Hf O O O O Hf O O O Hf Hf O O Hf Hf O O O O O O O O Hf O Hf O Hf Hf O Hf O Hf O Hf O Hf Hf O Hf O O Hf O Hf Hf O O Hf O Hf O O Nb Ga O O O O O Nb O Ga O Ga O Nb O O Nb O O O Ga O", "tags": "111010100010011100000100100111111011000101011111000100100001010010110010122222112211112221212122112212111122211111121222122221212111212122211211111111111111111111111111", "positions_angstrom": [[2.754, 5.435, 10.378], [1.736, 5.65, 11.664], [8.247, 0.755, 12.023], [10.174, 3.996, 5.142], [4.833, 1.307, 11.504], [6.128, 1.006, 5.62], [5.461, 1.344, 10.014], [4.032, 7.667, 8.244], [0.287, 7.834, 7.458], [8.171, 8.088, 7.808], [3.224, 1.091, 11.728], [9.475, 1.37, 5.534], [5.433, 10.312, 6.515], [3.331, 4.172, 9.498], [9.928, 8.55, 9.789], [0.913, 9.378, 11.793], [9.619, 8.668, 8.208], [2.504, 10.096, 6.776], [2.319, 4.42, 5.521], [2.261, 8.677, 5.974], [0.765, 8.012, 5.914], [7.045, 6.959, 9.948], [1.303, 0.606, 6.403], [10.314, 9.224, 5.303], [8.021, 7.178, 12.562], [5.412, 8.695, 6.197], [7.575, 3.194, 5.444], [2.388, 6.452, 14.555], [4.678, 8.992, 11.849], [4.878, 3.962, 10.03], [6.842, 6.762, 11.562], [8.52, 1.821, 10.869], [10.308, 4.292, 9.701], [4.936, 7.294, 6.94], [6.034, 3.786, 11.209], [0.715, 3.3, 10.591], [6.409, 2.52, 7.747], [6.594, 1.3, 8.808], [6.242, 6.45, 7.387], [2.156, 3.017, 9.815], [8.523, 5.543, 8.366], [0.677, 8.165, 10.757], [10.264, 0.127, 6.187], [10.152, 2.098, 10.884], [0.335, 2.923, 15.26], [2.518, 6.229, 12.941], [6.317, 5.239, 11.83], [5.611, 7.734, 12.035], [9.132, 2.937, 5.851], [0.816, 5.0, 5.775], [6.099, 10.469, 7.997], [2.059, 7.946, 9.955], [6.217, 2.586, 6.121], [9.75, 4.507, 8.24], [1.092, 4.16, 11.924], [9.269, 3.171, 7.455], [0.504, 5.069, 7.373], [4.152, 6.164, 6.063], [0.719, 6.55, 5.21], [4.335, 9.253, 10.286], [3.755, 4.588, 6.294], [6.648, 2.257, 18.199], [2.544, 9.824, 8.368], [3.454, 4.271, 7.857], [0.498, 6.685, 11.391], [7.463, 6.754, 8.379], [7.532, 3.167, 10.879], [8.066, 1.166, 9.431], [3.888, 0.28, 6.374], [4.923, 3.544, 5.795], [3.263, 8.671, 9.224], [9.679, 10.195, 7.65], [3.975, 4.155, 20.133], [2.745, 2.408, 21.838], [0.02, 2.4, 22.032], [4.15, 7.649, 22.328], [2.778, 0.651, 23.789], [8.029, 0.651, 23.789], [10.135, 0.329, 18.128], [4.64, 8.569, 16.134], [0.013, 5.896, 22.037], [8.023, 4.15, 23.803], [1.555, 4.02, 19.411], [5.883, 0.556, 16.518], [8.426, 3.544, 16.237], [0.691, 9.075, 18.646], [9.396, 4.146, 22.328], [2.773, 4.148, 23.798], [0.339, 0.645, 23.847], [8.672, 9.264, 18.034], [2.737, 5.894, 21.84], [3.969, 2.33, 18.231], [7.987, 5.894, 21.842], [8.214, 7.189, 14.595], [7.996, 2.41, 21.842], [0.02, 9.394, 22.029], [9.096, 0.497, 20.11], [6.523, 7.488, 20.186], [1.487, 2.399, 23.42], [8.026, 7.647, 23.793], [6.65, 7.062, 15.865], [5.585, 7.654, 23.858], [2.746, 9.566, 16.058], [7.612, 9.283, 19.786], [5.513, 10.444, 12.279], [9.118, 4.256, 20.2], [4.149, 4.15, 22.327], [6.738, 2.402, 23.425], [5.266, 9.399, 22.036], [9.136, 7.592, 20.16], [3.485, 7.76, 20.136], [9.558, 7.576, 16.024], [8.159, 6.391, 18.17], [2.082, 7.957, 15.143], [6.613, 0.634, 20.032], [0.335, 7.648, 23.852], [5.204, 3.941, 18.255], [5.589, 0.65, 23.85], [9.401, 7.645, 22.325], [5.582, 4.15, 23.856], [2.406, 9.52, 19.654], [4.155, 0.652, 22.324], [2.774, 7.647, 23.795], [6.733, 5.899, 23.428], [5.27, 2.403, 22.035], [7.978, 2.298, 19.744], [5.263, 5.902, 22.041], [9.989, 7.402, 18.01], [2.744, 9.398, 21.839], [2.851, 5.942, 19.572], [6.559, 9.186, 16.419], [10.245, 5.171, 17.397], [1.486, 9.395, 23.42], [1.339, 0.912, 19.425], [7.996, 9.398, 21.84], [2.641, 2.375, 19.762], [0.332, 4.146, 23.854], [9.406, 0.646, 22.322], [6.736, 9.399, 23.422], [3.857, 0.601, 20.226], [1.026, 0.202, 16.551], [1.482, 5.894, 23.424], [5.709, 3.695, 16.327], [5.21, 0.596, 18.539], [6.653, 4.355, 19.616], [3.347, 8.945, 12.706], [10.102, 4.572, 15.566], [7.211, 0.239, 13.379], [0.543, 0.634, 13.664], [8.863, 5.326, 14.397], [9.607, 2.362, 18.509], [6.085, 9.248, 18.399], [1.257, 6.63, 18.771], [2.089, 10.487, 12.859], [5.332, 2.676, 12.21], [10.349, 4.038, 18.817], [3.761, 5.89, 15.164], [4.841, 6.688, 16.316], [1.112, 5.557, 15.0], [7.065, 2.371, 16.089], [3.009, 0.218, 14.529], [7.429, 9.308, 14.509], [7.584, 6.051, 19.853], [7.013, 1.768, 14.352], [8.947, 0.86, 16.376], [3.417, 9.953, 17.996], [10.442, 1.141, 15.31], [4.36, 5.813, 17.977]]}, "structure_after_r2SCAN": {"cell_angstrom": [10.5, 10.5, 29.0], "elements": "O Si O O Si O O O O O O O Si Si O O Si Si O O Si O O O O O O Si Si O Si Si O Si Si Si O Si O O O Si Si O O O O O Si Si O O Si Si O O O O O O Si O O O O Si O O O O Si O O O O Hf O O Hf O O O O O O O Hf O O O O O O Hf O O O O Hf O O O Hf Hf O O Hf Hf O O O O O O O O Hf O Hf O Hf Hf O Hf O Hf O Hf O Hf Hf O Hf O O Hf O Hf Hf O O Hf O Hf O O Nb Ga O O O O O Nb O Ga O Ga O Nb O O Nb O O O Ga O", "tags": "111010100010011100000100100111111011000101011111000100100001010010110010122222112211112221212122112212111122211111121222122221212111212122211211111111111111111111111111", "positions_angstrom": [[2.742, 5.41, 10.329], [1.736, 5.607, 11.618], [8.286, 0.676, 11.956], [10.174, 3.996, 5.142], [4.842, 1.278, 11.504], [6.128, 1.006, 5.62], [5.482, 1.331, 10.023], [4.032, 7.667, 8.244], [0.287, 7.834, 7.458], [8.171, 8.088, 7.808], [3.235, 1.049, 11.688], [9.475, 1.37, 5.534], [5.433, 10.312, 6.515], [3.33, 4.139, 9.482], [9.93, 8.534, 9.788], [0.87, 9.305, 11.839], [9.619, 8.668, 8.208], [2.504, 10.096, 6.776], [2.319, 4.42, 5.521], [2.261, 8.677, 5.974], [0.765, 8.012, 5.914], [7.0, 6.949, 9.926], [1.303, 0.606, 6.403], [10.314, 9.224, 5.303], [8.06, 7.117, 12.468], [5.412, 8.695, 6.197], [7.575, 3.194, 5.444], [2.473, 6.327, 14.489], [4.689, 8.963, 11.825], [4.869, 3.922, 10.03], [6.827, 6.726, 11.528], [8.536, 1.788, 10.842], [10.309, 4.277, 9.699], [4.936, 7.294, 6.94], [6.027, 3.748, 11.207], [0.72, 3.271, 10.564], [6.409, 2.52, 7.747], [6.594, 1.3, 8.808], [6.242, 6.45, 7.387], [2.156, 2.983, 9.789], [8.523, 5.543, 8.366], [0.671, 8.127, 10.754], [10.264, 0.127, 6.187], [10.164, 2.068, 10.854], [0.42, 2.822, 15.368], [2.546, 6.185, 12.874], [6.302, 5.209, 11.813], [5.628, 7.713, 12.043], [9.132, 2.937, 5.851], [0.816, 5.0, 5.775], [6.099, 10.469, 7.997], [2.067, 7.95, 9.97], [6.217, 2.586, 6.121], [9.75, 4.507, 8.24], [1.108, 4.118, 11.902], [9.269, 3.171, 7.455], [0.504, 5.069, 7.373], [4.152, 6.164, 6.063], [0.719, 6.55, 5.21], [4.359, 9.234, 10.266], [3.755, 4.588, 6.294], [6.669, 2.121, 18.079], [2.544, 9.824, 8.368], [3.454, 4.271, 7.857], [0.492, 6.638, 11.366], [7.463, 6.754, 8.379], [7.529, 3.121, 10.904], [8.077, 1.168, 9.398], [3.888, 0.28, 6.374], [4.923, 3.544, 5.795], [3.262, 8.668, 9.22], [9.679, 10.195, 7.65], [3.992, 4.003, 20.013], [2.738, 2.267, 21.717], [0.012, 2.258, 21.911], [4.142, 7.508, 22.207], [2.77, 0.51, 23.668], [8.022, 0.51, 23.668], [10.156, 0.191, 18.036], [4.701, 8.444, 16.02], [0.006, 5.755, 21.916], [8.016, 4.009, 23.682], [1.568, 3.888, 19.303], [5.913, 0.414, 16.408], [8.456, 3.47, 16.069], [0.694, 8.937, 18.577], [9.389, 4.005, 22.207], [2.766, 4.007, 23.677], [0.331, 0.504, 23.726], [8.688, 9.135, 17.907], [2.729, 5.753, 21.72], [3.986, 2.183, 18.105], [7.979, 5.753, 21.721], [8.302, 7.075, 14.478], [7.988, 2.269, 21.721], [0.012, 9.253, 21.908], [9.104, 0.354, 19.994], [6.534, 7.359, 20.09], [1.48, 2.258, 23.299], [8.018, 7.506, 23.672], [6.733, 6.939, 15.731], [5.577, 7.513, 23.737], [2.794, 9.434, 15.967], [7.624, 9.143, 19.664], [5.523, 10.408, 12.266], [9.125, 4.134, 20.084], [4.142, 4.009, 22.206], [6.73, 2.261, 23.304], [5.258, 9.258, 21.915], [9.15, 7.445, 20.045], [3.514, 7.617, 20.029], [9.641, 7.453, 15.926], [8.14, 6.309, 18.053], [2.141, 7.818, 15.092], [6.626, 0.502, 19.916], [0.327, 7.506, 23.732], [5.223, 3.79, 18.12], [5.582, 0.509, 23.729], [9.394, 7.504, 22.204], [5.575, 4.009, 23.736], [2.427, 9.374, 19.547], [4.148, 0.511, 22.203], [2.766, 7.506, 23.674], [6.726, 5.758, 23.307], [5.263, 2.262, 21.914], [7.977, 2.172, 19.626], [5.255, 5.761, 21.92], [10.022, 7.267, 17.898], [2.736, 9.257, 21.718], [2.897, 5.808, 19.434], [6.631, 9.072, 16.315], [10.226, 5.073, 17.338], [1.478, 9.254, 23.299], [1.364, 0.776, 19.293], [7.988, 9.256, 21.72], [2.661, 2.24, 19.633], [0.324, 4.005, 23.733], [9.399, 0.505, 22.202], [6.728, 9.258, 23.301], [3.867, 0.465, 20.109], [1.016, 0.017, 16.449], [1.474, 5.753, 23.303], [5.763, 3.574, 16.223], [5.23, 0.452, 18.417], [6.669, 4.212, 19.494], [3.349, 8.908, 12.665], [10.177, 4.487, 15.5], [7.258, 0.127, 13.294], [0.579, 0.68, 13.59], [8.993, 5.238, 14.263], [9.618, 2.231, 18.416], [6.106, 9.11, 18.285], [1.344, 6.523, 18.601], [2.095, 10.447, 12.805], [5.315, 2.651, 12.214], [10.363, 3.897, 18.716], [3.872, 5.77, 15.034], [4.935, 6.568, 16.194], [1.238, 5.401, 14.973], [7.136, 2.253, 15.986], [3.008, 0.138, 14.482], [7.508, 9.208, 14.424], [7.586, 5.919, 19.728], [7.043, 1.656, 14.257], [8.938, 0.78, 16.285], [3.444, 9.803, 17.898], [10.471, 1.055, 15.258], [4.406, 5.681, 17.857]]}, "run_times": ["melt and quench of 2 cells with the learned potential PET-MAD, 64 runs (168 atoms): 3,096 to 5,842 s each on 4 vCPUs (AMD EPYC, Intel Xeon).", "r²SCAN relaxation, 127 runs (168 atoms): 116 to 860 s each on 16 vCPUs (AMD EPYC, Intel Xeon).", "HSE06 single point, 4 runs (168 atoms): 423 to 811 s each on 16 vCPUs (AMD EPYC, Intel Xeon)."]}